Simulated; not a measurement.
{"formula": "Sr4As2O", "space_group": "I4/mmm", "property": "surface energy and band edges", "of": {"face": "(1 0 1)", "termination": "half a plane of SrO, with Sr at 0.80 Å beneath it as cut"}, "method": {"name": "r²SCAN+rVV10 on a slab, with HSE06 for the band edges that are marked so", "program": "dft", "known_error": "In our tests on ten faces, ionisation energies were on average 0.4 eV off in HSE06 and 0.8 in r²SCAN, and up to 1.1 and 1.7 too low (MgO), and seven faces' affinities 0.3 and 0.4 eV off on average, and up to 0.9 and 1.2; the surface energy is untested."}, "notes": ["The band edges are the crystal's own, and leave out the face's states in the gap.", "The cut leaves half of one plane on each side, and a face that ends in a whole plane can have very different values.", "The cut breaks 14.6 Sr–As (3.28 to 3.47 Å) and 4.9 Sr–O (2.41 to 2.82 Å) bonds per nm², for the two new faces together.", "The slab is bare and stoichiometric. A learned potential (PET-OMat) chose its cut and starting positions, from which r²SCAN+rVV10 relaxed it, with its middle held. A reconstruction may have been missed.", "The remaining notes are on the crystal's structure and ground state.", "The gap in r²SCAN+rVV10 is typically 20 to 30% too narrow, by our tests."], "caution": "Some of these results are doubtful; see the notes after them.", "structure": {"cell": {"a": 4.827, "c": 16.284}, "sites": [["Sr", "4c", 0, 0.5, 0], ["Sr", "4e", 0, 0, 0.1731], ["As", "4e", 0, 0, 0.364], ["O", "2a", 0, 0, 0]], "relaxed_in": "r²SCAN+rVV10", "starting_structure": "a calculated one from the Materials Project", "slab": {"atoms": 70, "thickness_A": 23.1, "surface_cell": {"a": 4.83, "b": 16.98, "gamma": 90.0}}}, "values": {"surface_energy_J_per_m2": 0.78, "ionisation_energy_eV": 2.57, "electron_affinity_eV": 1.06, "ionisation_energy_hse06_eV": 2.67, "electron_affinity_hse06_eV": 0.85, "gap_at_face_eV": 1.13, "empty_surface_states_below_conduction_bottom_eV": 0.38, "tensile_surface_stress_averaged_over_directions_N_per_m": 0.3, "outer_atoms_move_out_from_slab_middle_A": {"Sr": 0.03, "O": -0.11}}, "ground_state": {"method": "r²SCAN+rVV10", "program": "dft", "energy_above_hull_meV_per_atom": 0, "magnetic_order": "none"}, "notes_on_the_results": {"notes": ["The lowest of the face's empty states lies only 1.44 eV under the vacuum level, and so may reach well outside the face.", "Another cut of this face gives 0.77 J/m², as the mean of its two sides."]}, "run_times": {"this_property": ["The learned potential PET-OMat, first guess at the structure, which DFT may not use (7 atoms): 12 s on 4 vCPUs (Intel Xeon).", "The learned potential PET-OMat, screening and relaxations of candidate slabs, 3 runs (at most 128 atoms): from 34 s (1 face) to 3.5 min (14 faces) on 16 vCPUs (Intel Xeon), summing to 5.0 min.", "r²SCAN+rVV10 relaxation in a fixed cell (14 atoms, 16 k-points, cell with vacuum, 5 steps): 30 s on 4 vCPUs (Intel Xeon).", "r²SCAN+rVV10 relaxation in a fixed cell, 9 runs (cell with vacuum): from 12 s (21 atoms, 16 k-points, 4 steps) to 1.7 min (84 atoms, 6 k-points, 7 steps) on 16 vCPUs (AMD EPYC), summing to 7.8 min.", "r²SCAN+rVV10 single point, 7 runs: from 8 s (7 atoms, 75 k-points) to 44 s (21 atoms, 9 k-points, cell with vacuum) on 4 vCPUs, summing to 2.4 min.", "r²SCAN+rVV10 single point, 13 runs: from 12 s (42 atoms, 3 k-points, cell with vacuum) to 84 s (84 atoms, 9 k-points, cell with vacuum) on 16 vCPUs (AMD EPYC), summing to 9.2 min.", "r²SCAN+rVV10 single point with band energies, 5 runs (cell with vacuum): from 17 s (21 atoms, 25 k-points, bands at 17 k-points) to 3.1 min (84 atoms, 9 k-points, bands at 14 k-points) on 16 vCPUs (AMD EPYC), summing to 10 min.", "r²SCAN+rVV10 single point with band energies (7 atoms, 75 k-points, bands at 1 k-point): 8 s on 4 vCPUs (Intel Xeon).", "HSE06 single point with band energies (7 atoms, 75 k-points, bands at 1 k-point): 15 s on 16 vCPUs (AMD EPYC).", "HSE06 single point, 3 runs (cell with vacuum): from 40 s (14 atoms, 9 k-points) to 34 min (42 atoms, 3 k-points) on 16 vCPUs (AMD EPYC), summing to 43 min.", "HSE06 single point, 2 runs (56 atoms, 4 k-points, cell with vacuum): 1.8 to 2.1 h each on 32 vCPUs (AMD EPYC).", "Together these used 147 vCPU-hours.", "These runs were for 5 cuts of its faces together."]}}